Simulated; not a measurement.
{"formula": "TiSnO3", "space_group": "P4mm", "property": "lattice thermal conductivity", "of": {"temperature_K": 600}, "method": {"name": "the phonons' Boltzmann equation with three-phonon, four-phonon and isotope scattering, and wave-like tunnelling between branches, on forces from r²SCAN", "program": "The DFT code, phono3py 4.13 and FourPhonon 1.3, with our own scripts for the force constants", "known_error": "In our tests near 300 K, some in PBEsol, crystals that were too anharmonic for this method or had imaginary modes came out at 0.3 to 4 times the measured value."}, "notes": ["The crystal is taken as perfectly ordered, and any mixing of its elements on one kind of site, as in a solid solution, would usually lower the conductivity, and greatly if their masses differ widely.", "An element's sites are numbered in the order in which the structure lists them.", "Wavevectors q are in the reciprocal axes of the conventional cell.", "The values leave out spin–orbit coupling.", "The remaining notes are on the crystal's structure and ground state.", "The gap in r²SCAN is typically 20 to 30% too narrow, by our tests."], "caution": "Some of these results are doubtful; see the notes after them.", "structure": {"cell": {"a": 3.805, "c": 4.579}, "sites": [["Ti", "1a", 0, 0, 0], ["Sn", "1b", 0.5, 0.5, 0.4241], ["O", "1a", 0, 0, 0.6272], ["O", "2c", 0.5, 0, 0.1272]], "relaxed_in": "r²SCAN", "starting_structure": "a calculated one from the Alexandria database"}, "values": {"conductivity_W_per_m_K": null}, "ground_state": {"method": "r²SCAN", "program": "dft", "energy_above_hull_meV_per_atom": 94, "magnetic_order": "none"}, "notes_on_the_results": {"notes": ["The conductivity isn't settled, since at 600 K the calculated widths of its phonons are on average 26.8% of their frequencies, counting none as over 100%, and we trust this perturbation theory only up to 8%. Without four-phonon scattering, whose calculated rates are unsure once they are so high, the mean width would be 17.5%. The fitted force constants give no imaginary phonon.", "The solution itself came to 1.62 W/(m K), as a mean over directions. That and the figures below may be far off, and count as no values. In our tests, crystals that were too anharmonic mostly came out at 0.4 to 0.9 times their measured conductivities, but CuI at 4 times. The force constants were fitted to the forces in 138 randomly displaced supercells, with Born charges found by perturbation theory with r²SCAN.", "By direction, the solution came to 1.88 W/(m K) in the plane of a and b, and 1.11 along c.", "The heat capacity is 2.93 MJ/(m³ K). In displacements as large as classical thermal motion's, the cubic forces are 23% of the harmonic ones. The strongest bonds set that figure, which says little of a loosely held atom. Over all the modes, most of which carry little heat, the phonons' widths are on average 26.8% of their frequencies, and would be 17.5% without four-phonon scattering. Four-phonon collisions make 34% of the scattering of those that carry the heat.", "Half of the heat is carried by phonons below 186 cm⁻¹, and nine tenths below 652, in a spectrum that reaches 921 and whose widest gap runs from 715 to 797. Half is carried by free paths of over 0.74 nm, in modes that hold 5.3% of the heat capacity. Half is carried by phonons that are faster than 3.3 km/s, and half by those that live longer than 0.20 ps. These medians follow whichever modes still carry the heat, so more scattering can raise them.", "By frequency, in steps of 100 cm⁻¹ from zero, the shares of the heat are 40, 13, 12, 13, 5, 2, 7, 0 and 8%. By branch, counted from the lowest at each wavevector, the first 6 carry 9, 11, 21, 5, 4 and 4%, and the other 9 together 47%.", "These are the 8 modes with the largest shares of the heat on this mesh of 2,475 wavevectors, each with its number of equivalent wavevectors, its frequency, speed and lifetime, and their joint share: branch 3 at q = (1/15, 0, 0), ×4, 35 cm⁻¹, 5.4 km/s, 10 ps, 5.8%; branch 1 at q = (1/15, 0, 0), ×4, 19 cm⁻¹, 3.7 km/s, 14 ps, 3.7%; branch 3 at q = (0, 0, 1/11), ×2, 30 cm⁻¹, 4.4 km/s, 15 ps, 3.2%; branch 3 at q = (1/15, 1/15, 0), ×4, 53 cm⁻¹, 5.7 km/s, 4.1 ps, 2.2%; branch 3 at q = (1/15, 0, 1/11), ×8, 45 cm⁻¹, 4.9 km/s, 2.0 ps, 1.8%; branch 3 at q = (1/15, 1/15, 1/11), ×8, 59 cm⁻¹, 5.1 km/s, 2.2 ps, 1.8%; branch 1 at q = (1/15, 0, 1/11), ×8, 15 cm⁻¹, 3.2 km/s, 4.5 ps, 1.7%; branch 3 at q = (2/15, 0, 1/11), ×8, 70 cm⁻¹, 4.2 km/s, 1.7 ps, 0.8%. The modes nearest Γ also stand for the longer waves that the mesh misses, so their shares, and those of the lowest frequencies, depend on the mesh. The four-phonon rates are sampled at random, so the lifetime and share of a mode that is scattered mostly that way can be far off.", "It would be 37% higher without four-phonon scattering, the same with one isotope of each element, and the same by relaxation times, which treat every collision as resisting the flow. Tunnelling between modes gives 45% of it, or 0.72 W/(m K), which is left out of the shares of the heat above. Our own correction for the longest sound waves, which phono3py's mesh samples poorly, gives 5% of the conductivity. In grains of 100 nm, whose walls scatter every phonon, it is 1.55 W/(m K), or 96% as much. That includes 0.72 W/(m K) of tunnelling, which was calculated again with the walls' scattering added to the modes' widths. Of the heat in those grains, tunnelling aside, half is carried below 208 cm⁻¹ and nine tenths below 661, and the lowest three branches carry 36%. With tunnelling, the conductivity within such a grain is 1.79 W/(m K) along a, 1.79 along b and 1.06 along c. Tunnelling isn't calculated again for the mean values without four-phonon scattering and with one isotope of each element, but is held at 0.72 W/(m K).", "By the fitted force constants, the lowest optical mode at Γ is 74 cm⁻¹, moving the atoms mostly perpendicular to c, with 43% of its kinetic energy on O (26% on O1 and 17% on O2), 42% on Sn and 15% on Ti; and the lowest mode of the waves that double the cell, at Z, is 41 cm⁻¹, moving the atoms mostly perpendicular to c, with 89% of its kinetic energy on Sn. A mode can be low because its atoms are heavy, so these shares needn't show which atom is held most loosely.", "At 600 K its phonons are strongly damped. Heat then also shifts their frequencies, which is left out, and can change the value by a third or more.", "A separate calculation of its harmonic spectrum, by frozen waves, found no imaginary mode at its own wavevectors.", "The remaining notes are on the crystal's structure and ground state.", "Another structure of this formula, one from the Materials Project in space group R-3, lies 83 meV per atom below the crystal."]}, "run_times": {"this_property": ["Drawing of randomly displaced supercells: 2 s on 4 vCPUs (AMD EPYC).", "r²SCAN single point, 138 runs: from 9 s (20 atoms, 20 k-points) to 44 s (30 atoms, 24 k-points) on 4 vCPUs (Intel Xeon), summing to 50 min.", "r²SCAN single point, 4 runs (30 atoms): from 17 s to 22 s (both of those: 36 k-points) on 16 vCPUs (Intel Xeon), summing to 78 s.", "r²SCAN DFPT permittivity and Born charges with their ground state (5 atoms, 200 k-points, further k-points of its own for the field's response): 12 s on 4 vCPUs (Intel Xeon).", "phono3py and FourPhonon, phonon Boltzmann transport with three-phonon scattering and randomly sampled four-phonon processes, after a fit of force constants to given forces (5 atoms, 2,475 three-phonon q-points): 3.1 min on 16 vCPUs (AMD EPYC).", "Together these used 4.6 vCPU-hours."]}}